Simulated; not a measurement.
{"fragment": "cyclo[CH(SiCl3)CHCHCHCH]", "formula": "SiC5H5Cl3", "face": "NiSi₂(111)", "about": "Part of a network of reactions for the thermal atomic layer deposition of NiSi2 on itself. The slab was cut from the crystal at rev-vdW-DF2's lattice (a = 5.437 Å), and is 10.9 Å thick, with its lowest 50% of atoms held and Si outermost. In rev-vdW-DF2 it had the lowest surface energy of 18 endings of 9 low-index faces that aren't polar, each in its smallest cell, at chemical potentials midway between those of the film's equilibria with its two neighbouring solids. In rev-vdW-DF2's tests of this slab with Cl, CO and an adatom, a finer k-mesh than the energies' moved an energy of adsorption by up to 0.02 eV (2.5%), a wider cell (where the site was the same) by 0.009 eV (1.1%), and more held layers by 0.01 eV (1.2%), where the percentages are of those energies' mean size.", "method": "Plane-wave PAW DFT. rev-vdW-DF2 made the structures and vibrations, from starts that learned potentials proposed, and r²SCAN+rVV10, optB88-vdW and RPBE are single points on those structures. optB88-vdW is close kin to rev-vdW-DF2, so their agreement shows little, and RPBE has no dispersion, so it binds large fragments too weakly. A star marks what is adsorbed. Each fragment is alone in its cell on a clean face, where a film that grows is crowded and rough. Energies are electronic, with no zero-point energy unless they say so. The slab is Ni36Si72, with its lowest 54 atoms held, in a cell of 1.15 nm² by 30 Å, with a dipole correction. Its k-mesh is 2×2 shifted for structures and 3×3 shifted for energies, which are extrapolated from a Gaussian smearing of 0.2 eV. Each energy had a search for lower electronic states. rev-vdW-DF2's also tested for a magnet, and the other methods have spin only where it found one. Free molecules and solids were relaxed in rev-vdW-DF2 too, in cells and meshes of their own, and each method has one cutoff for them and the slab. Atoms count as bonded within 1.22 times the sum of their covalent radii plus 0.1 Å, and hollows of different stacking aren't told apart. Wavenumbers are with the slab held still, so by the reduced mass the stretch of a bond to one of its atoms is too low, by up to about half where that atom is much the lighter.", "search": "The learned potential PET-MAD relaxed 112 starts, which were made by bringing the free molecule down onto the face, so a form that lies behind a barrier isn't among them. It then tried 96 changes to the lowest. Another learned potential relaxed 144 more starts. DFT relaxed 3 of the proposed structures.", "known_errors": ["Against 9 binding energies of H, O and small molecules on Ru, Rh and Ir, derived from measurements, the mean absolute error was 0.33 eV (29% of the mean size) in rev-vdW-DF2, 0.49 (43%) in r²SCAN+rVV10, 0.33 (29%) in optB88-vdW and 0.29 (25%) in RPBE. In rev-vdW-DF2, all of them were too strong. RPBE's error is mostly that of NH₃ and two alkanes, which it binds too weakly or not at all. In rev-vdW-DF2, 7 differences between them of over 0.2 eV (0.61 on average) were 25% off, and 100% had the right sign. So rev-vdW-DF2 missed our pass mark (0.2 eV and 25%, with differences under 50% off and 85% right in sign). Trends between faces are barely tested. No measured case had a halogen, a precursor or a large ligand, or was on Mo or a compound.", "A random 75 early fragments were searched again, about three times as hard and from another seed. In rev-vdW-DF2 that found a state over 0.1 eV lower (3% of a mean formation energy) in 6 of them, by at most 0.8 eV. The larger ones among them had had about 50 to 65 starts on PET-MAD, where later ones have 112."], "adsorption_energy_eV": {"reaction": "cyclo[CH(SiCl3)CHCHCHCH](g) → cyclo[CH(SiCl3)CHCHCHCH]*", "rev-vdW-DF2": -1.49, "r²SCAN+rVV10": -1.65, "optB88-vdW": -1.57, "RPBE": -0.18, "range": "1.47 eV, 120% of their mean size (0.16 eV without RPBE)", "signs": "agree"}, "formation_energy_eV": {"reaction": "3 HCl(g) + SiH4(g) + 5 CH4(g) → cyclo[CH(SiCl3)CHCHCHCH]* + 11 H2(g)", "rev-vdW-DF2": 1.95, "r²SCAN+rVV10": 2.43, "optB88-vdW": 1.74, "RPBE": 4.33, "range": "2.59 eV, 99% of their mean size (0.69 eV without RPBE)", "signs": "agree"}, "desorption": {"about": "Whole, by detailed balance with an ideal gas, assuming that every collision sticks with no barrier, on 15 sites a nm². It may react sooner. The adsorbate's atoms vibrate harmonically on a rigid slab, with imaginary modes and those under 50 cm⁻¹ raised to that, which understates the entropy of what is loosely bound.", "°C": [200, 300, 400], "rev-vdW-DF2_zero_point_change_on_adsorbing_eV": 0.02, "free_energy_of_adsorption_at_10_Pa_eV": {"rev-vdW-DF2": [0.02, 0.32, 0.63], "r²SCAN+rVV10": [-0.14, 0.16, 0.47], "optB88-vdW": [-0.07, 0.24, 0.54]}, "log10_rate_constant_per_s": {"rev-vdW-DF2": [3.9, 6.6, 8.4], "r²SCAN+rVV10": [2.2, 5.1, 7.2], "optB88-vdW": [3.0, 5.8, 7.7], "range": [1.7, 1.5, 1.2]}, "unbound_at_this_structure_or_too_weakly_bound_for_a_rate_in": ["RPBE"]}, "in_rev-vdW-DF2": {"bonded": "C to 1 Si (×2)", "bonds_to_the_slab_Å": {"C7–Si(s)": [2.02], "C13–Si(s)": [2.02]}, "own_bonds_Å": {"Cl1–Si2": 2.05, "Si2–Cl3": 2.06, "Si2–Cl4": 2.06, "Si2–C5": 1.87, "C5–C7": 1.55, "C7–C9": 1.49, "C9–C11": 1.36, "C5–C13": 1.55, "C11–C13": 1.49}, "bader_charge_e": -1.01, "bader_charges_e": {"Cl1": -0.73, "Si2": 2.8, "Cl3": -0.74, "Cl4": -0.74, "C5": -0.68, "C7": -0.5, "C9": -0.04, "C11": -0.04, "C13": -0.5}, "work_function_eV": {"clean": 4.74, "with_it": 4.72}, "largest_move_of_a_slab_atom_Å": 0.19, "wavenumbers_cm-1": "19 25 29 78 94 95 128 159 173 196 230 268 281 336 416 530 561 563 624 717 759 765 772 883 908 913 969 1002 1029 1068 1089 1130 1138 1198 1243 1314 1527 2788 2950 2952 3087 3105", "poses_and_their_eV_above_it_on_the_structures_mesh": [["C to 1 Si (×2)", 0.0], ["C to 1 Si (×2)", 0.14]], "structure_Å": "Cl1 0.00 0.00 5.49; Si2 1.01 0.59 3.81; Cl3 1.21 2.64 3.83; Cl4 2.89 -0.26 3.82; C5 0.17 0.10 2.20; H6 0.90 0.52 1.48; C7 -1.25 0.71 2.04; H8 -1.43 1.63 2.61; C9 -2.12 -0.44 2.43; H10 -3.18 -0.33 2.64; C11 -1.44 -1.61 2.43; H12 -1.87 -2.59 2.64; C13 -0.01 -1.42 2.04; H14 0.70 -2.04 2.61; Si(s) -1.50 1.25 0.11; Si(s) 0.33 -1.91 0.11"}, "run_times": ["a search for a fragment's poses with the learned potential PET-MAD (122 atoms): 1,440 s on 16 vCPUs (AMD EPYC).", "relaxations with a learned potential, and not DFT (122 atoms): 23 s on one shared H100.", "rev-vdW-DF2 relaxation of a slab, 4 runs (108 to 122 atoms): 33 to 304 s each on 16 vCPUs (AMD EPYC, Intel Xeon).", "rev-vdW-DF2 single point on a slab, with a search for lower electronic states, 3 runs (108 to 122 atoms): 26 to 603 s each on 16 vCPUs (AMD EPYC).", "r²SCAN+rVV10 single point on a slab, with a search for lower electronic states, 2 runs (108 to 122 atoms): 154 to 295 s each on 16 vCPUs (AMD EPYC).", "optB88-vdW single point on a slab, with a search for lower electronic states, 2 runs (108 to 122 atoms): 47 to 72 s each on 16 vCPUs (AMD EPYC).", "RPBE single point on a slab, with a search for lower electronic states, 2 runs (108 to 122 atoms): 34 to 102 s each on 16 vCPUs (AMD EPYC).", "rev-vdW-DF2 force constants of an adsorbate by finite differences in the DFT code, 3 runs (122 atoms): 521 to 881 s each on 16 vCPUs (AMD EPYC, Intel Xeon)."]}